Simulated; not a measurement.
{"material": "amorphous B₅₀Y₃₂Al₁₈ oxide", "nominal_atomic_percent": {"Al": 7.2, "B": 20.0, "O": 60.0, "Y": 12.8}, "how_its_cells_were_made": "The learned potential PET-MAD-S 1.6 cooled 6 melts of about 100 atoms (starting temperature 3300 to 4100 K) at 91 to 110 K/ps, with its pressure corrected to DFT's, to 45% of their starting temperature, and then to 300 K in a few ps. VASP, in r²SCAN+rVV10 without spin, then relaxed each glass's atoms and volume at 0 K. Springs kept the hot anions from pairing. So fast a quench leaves more disorder than a real glass has, and the composition may really crystallise or unmix.", "cell": "Number 3 of 6. One cell's values scatter about the glass's.", "atoms_in_the_cell": {"Al": 7, "B": 20, "O": 60, "Y": 13}, "structure": {"method": "A learned potential's quench, last relaxed in r²SCAN+rVV10 by our DFT code.", "cubic_cell_side_angstrom": 10.291, "positions_angstrom": {"Al": [[6.91, 0.46, 5.69], [5.09, 2.6, 2.0], [6.82, 8.11, 7.04], [4.34, 9.73, 7.65], [7.08, 5.26, 3.03], [7.65, 8.01, 4.21], [5.2, 6.46, 4.6]], "B": [[5.34, 9.53, 3.88], [8.92, 8.03, 1.76], [5.27, 4.35, 6.31], [7.19, 4.09, 0.6], [4.93, 7.38, 8.95], [2.25, 2.26, 9.85], [5.94, 0.99, 9.07], [10.14, 0.46, 0.62], [3.27, 4.15, 3.71], [2.84, 9.11, 3.65], [0.53, 2.75, 4.77], [3.39, 6.04, 6.48], [9.26, 9.81, 6.16], [9.57, 6.85, 7.23], [3.99, 1.19, 0.03], [1.07, 4.28, 10.08], [0.59, 6.31, 1.61], [6.11, 2.72, 7.15], [2.06, 9.68, 0.19], [7.46, 2.25, 3.72]], "O": [[10.13, 4.79, 0.06], [7.95, 2.86, 0.56], [10.0, 0.92, 9.67], [2.5, 0.11, 3.78], [2.71, 4.02, 4.97], [4.32, 5.21, 7.09], [1.95, 4.8, 9.19], [1.82, 2.26, 8.49], [0.85, 9.89, 1.08], [0.08, 4.02, 5.05], [8.06, 9.19, 5.65], [6.22, 7.6, 5.44], [9.4, 3.8, 7.6], [9.09, 0.32, 7.23], [6.25, 7.5, 8.69], [5.65, 6.34, 2.9], [3.7, 2.63, 10.01], [7.82, 3.61, 3.75], [10.19, 7.07, 8.41], [1.64, 9.3, 9.15], [8.0, 6.26, 4.13], [4.64, 0.45, 9.14], [4.83, 2.89, 6.44], [8.16, 6.92, 7.32], [0.15, 9.59, 5.58], [1.15, 2.05, 5.82], [3.63, 6.71, 5.32], [2.13, 6.12, 6.97], [7.91, 8.35, 0.91], [5.76, 3.93, 1.1], [2.6, 0.85, 0.14], [0.34, 5.48, 2.66], [1.36, 3.05, 0.43], [7.11, 1.97, 6.58], [3.03, 8.81, 0.7], [6.0, 2.31, 8.6], [7.08, 4.73, 9.6], [6.03, 9.75, 7.09], [1.77, 6.44, 0.97], [6.51, 9.14, 3.29], [6.43, 4.17, 7.2], [5.31, 0.29, 4.73], [3.12, 0.17, 6.72], [3.89, 3.0, 3.21], [6.47, 1.9, 2.84], [10.04, 6.36, 6.07], [4.01, 8.07, 8.17], [1.95, 8.1, 3.48], [9.86, 7.2, 1.18], [9.28, 0.82, 1.67], [0.44, 2.21, 3.53], [4.4, 6.5, 9.89], [7.9, 5.07, 1.5], [3.13, 5.31, 3.05], [7.03, 0.43, 9.57], [5.65, 4.82, 5.05], [4.21, 8.76, 3.53], [8.04, 1.22, 4.39], [4.89, 1.07, 1.12], [9.03, 8.5, 3.05]], "Y": [[8.45, 2.17, 8.69], [3.35, 1.69, 5.14], [0.3, 10.22, 3.4], [8.39, 6.46, 9.78], [1.41, 6.09, 4.53], [2.04, 7.14, 9.13], [4.95, 4.36, 9.26], [1.06, 0.39, 7.61], [9.68, 3.49, 1.88], [7.15, 0.18, 1.45], [8.36, 4.73, 5.84], [3.72, 7.08, 1.8], [1.21, 3.98, 7.19]]}}, "density": {"method": "The volume that VASP's r²SCAN+rVV10 gave after the learned potential's quench.", "known_error": "It was 4% from the measured density (root mean square) in 45 oxide glasses and dense films.", "g_per_cm3": 3.84}, "thermal_conductivity": {"method": "Calculated by the harmonic theory of Allen and Feldman, in r²SCAN+rVV10 without spin, by our plane-wave PAW DFT code. That relaxed the cell's atoms again at its volume, to 0.003 eV/Å, and found its force constants by perturbation theory, at 500 eV and Γ. They were interpolated to 4×4×4 wavevectors, with the long-ranged forces of the Born charges. A mode's diffusivity sums its couplings to the others by the heat flux, and we gave that sum's delta function a Gaussian's standard deviation of 1.5 meV, which is four spacings of the lower half of the modes. The modes have Bose–Einstein statistics, and the structure is frozen at every temperature. Anharmonicity, the long free paths of sound waves, any electrons' heat and a film's interfaces are left out.", "known_error": "It usually reads low, and it failed its check on films. For about 55 bulk oxide glasses at room temperature, it gave a median 0.8 of the measured value, and 0.65 to 1.1 for eight in ten. About a quarter of those were measured as diffusivities, which we multiplied by our own heat capacities. For 19 oxide and nitride films the median was 0.8 too, but that range was 0.5 to 1.6, and it predicted the changes between one laboratory's films no better than assuming none. In–Zn and In–Ga–Zn oxides read 0.45 to 0.75, and no oxide of Hf or Zr could be checked. Other temperatures are nearly unchecked, and the cold values can be much lower still, as Si₃N₄'s was at 100 K.", "at_300_k_w_per_m_k": 0.811, "along_x_y_and_z_at_300_k_w_per_m_k": [0.848, 0.792, 0.793], "by_temperature_w_per_m_k": {"100 K": 0.428, "150 K": 0.587, "200 K": 0.69, "250 K": 0.76, "300 K": 0.811, "400 K": 0.879, "500 K": 0.921, "600 K": 0.95}}, "dielectric_response": {"method": "Perturbation theory in r²SCAN+rVV10 by our DFT code, on a shifted 2×2×2 mesh, with the ions' part from the harmonic modes at Γ. One soft mode can dominate that part in a cell.", "known_error": "These weren't themselves checked against measurements. In 356 oxide cells both constants were a median 2% above those of a method in VASP, whose static constant erred by about 25% against measured oxides. That one was 1.6 to 1.8 times too high for five of nine films with much La or Zr, and only 0.4 to 0.6 of the four highest measured constants, those of Nb₂O₅, SrTa₂O₆, LaLuO₃ and a bismuth borate.", "electronic_dielectric_constant": 3.12, "static_dielectric_constant": 10.1, "mean_born_charges_e": {"Al": 2.91, "B": 2.25, "O": -1.9, "Y": 3.74}}, "run_times": ["r²SCAN+rVV10 relaxation, perturbation theory with a field and Allen–Feldman sums in our DFT code (100 atoms): 404 s on 16 vCPUs (AMD EPYC)."]}